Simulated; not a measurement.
{"formula": "Cs2NaAl3F12", "space_group": "R-3m", "property": "surface energy and band edges", "of": {"face": "(0 0 0 1)", "termination": "half a plane of Na, with Cs at 0.82 Å beneath it as cut"}, "method": {"name": "r²SCAN on a slab, with HSE06 for the band edges that are marked so", "program": "dft", "known_error": "In our tests on ten faces, ionisation energies were on average 0.4 eV off in HSE06 and 0.8 in r²SCAN, and up to 1.1 and 1.7 too low (MgO), and seven faces' affinities 0.3 and 0.4 eV off on average, and up to 0.9 and 1.2; the surface energy is untested."}, "notes": ["The band edges are the crystal's own, and leave out the face's states in the gap.", "The cut leaves half of one plane on each side, and a face that ends in a whole plane can have very different values.", "The cut breaks 14.0 Cs–F (3.03 Å) and 7.0 Na–F (2.28 Å) bonds per nm², for the two new faces together.", "The slab is bare and stoichiometric. A learned potential (PET-OMat) chose its cut and starting positions, from which r²SCAN relaxed it, with its middle held. A reconstruction may have been missed.", "The remaining notes are on the crystal's structure and ground state.", "The gap of a halide in r²SCAN is typically 25 to 35% too narrow, by our tests."], "caution": "Some of these results are doubtful; see the notes after them.", "values": {"surface_energy_J_per_m2": 0.47, "ionisation_energy_eV": 7.07, "electron_affinity_eV": -1.07, "ionisation_energy_hse06_eV": 8.2, "electron_affinity_hse06_eV": -1.25, "filled_surface_states_above_valence_top_eV": 0.59, "tensile_surface_stress_averaged_over_directions_N_per_m": -0.2, "outer_atoms_move_out_from_slab_middle_A": {"Na": -0.49}}, "structure": {"cell": {"a": 7.026, "c": 18.229}, "sites": [["Cs", "6c", 0, 0, 0.3785], ["Na", "3a", 0, 0, 0], ["Al", "9d", 0.5, 0, 0.5], ["F", "18h", 0.1251, 0.8749, 0.173], ["F", "18h", 0.1545, 0.8455, 0.9295]], "relaxed_in": "r²SCAN", "starting_structure": "a measured one from the Crystallography Open Database", "slab": {"atoms": 108, "thickness_A": 18.2, "surface_cell": {"a": 7.03, "b": 12.17, "gamma": 90.0}}}, "ground_state": {"method": "r²SCAN", "program": "dft", "energy_above_hull_meV_per_atom": 0, "magnetic_order": "none"}, "notes_on_the_results": {"notes": ["The slab's lowest empty level lies 1.3 eV below the crystal's conduction band. It isn't counted as a state of the face, since it is bound by under 0.7 eV, if at all, and so probably spreads into the vacuum.", "The gap is wider than any in our tests, so the band edges may be off by more than in those."]}, "run_times": {"this_property": ["The learned potential PET-OMat, first guess at the structure, which DFT may not use (18 atoms): 9 s on 4 vCPUs (AMD EPYC).", "The learned potential PET-OMat, screening and relaxations of candidate slabs, 4 runs (at most 128 atoms): from 3.3 min (1 face) to 12 min (12 faces) on 16 vCPUs (AMD EPYC), summing to 25 min.", "r²SCAN relaxation in a fixed cell, 8 runs (cell with vacuum): from 45 s (54 atoms, 9 k-points, 12 steps) to 82 s (90 atoms, 6 k-points, 9 steps) on 16 vCPUs (AMD EPYC), summing to 7.5 min.", "r²SCAN single point, 18 runs: from 14 s (54 atoms, 4 k-points, cell with vacuum) to 5.4 min (108 atoms, 40 k-points, cell with vacuum) on 16 vCPUs (AMD EPYC), summing to 16 min.", "r²SCAN single point, 7 runs: from 10 s (18 atoms, 42 k-points) to 36 s (72 atoms, 2 k-points, cell with vacuum) on 4 vCPUs (AMD EPYC), summing to 2.4 min.", "r²SCAN single point with band energies, 4 runs (cell with vacuum): from 54 s (72 atoms, 9 k-points, bands at 16 k-points) to 87 s (90 atoms, 6 k-points, bands at 14 k-points) on 16 vCPUs (AMD EPYC), summing to 5.0 min.", "r²SCAN single point with band energies, 2 runs (18 atoms, bands at 1 k-point): 6 s (25 k-points) and 7 s (3×3×3 k-mesh) on 4 vCPUs (AMD EPYC).", "HSE06 single point with band energies (18 atoms, 25 k-points, bands at 2 k-points): 14 s on 16 vCPUs (AMD EPYC).", "HSE06 single point, 3 runs (cell with vacuum): from 37 s (72 atoms, 2 k-points) to 53 s (54 atoms, 4 k-points) on 16 vCPUs (AMD EPYC), summing to 2.2 min.", "Together these used 15 vCPU-hours.", "These runs were for 6 cuts of its faces together."]}}